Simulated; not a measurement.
{"formula": "Ca3CrN3", "space_group": "Cmcm", "property": "band gap and magnetic moments under pressure", "method": {"name": "r²SCAN, from cells of slightly less and more volume with the shape and atoms relaxed, at 0 K", "program": "dft", "known_error": "In our tests of r²SCAN on nine mostly stiff crystals without moments, the gap's dE/d ln V was on average 1.0 eV from the measured one and its dE/dP 7 meV per GPa, though a soft crystal's error per GPa can be many times that, and those tests say nothing of a magnet's slopes."}, "notes": ["The remaining notes are on the crystal's structure and ground state.", "r²SCAN can choose the wrong magnetic order, or give one to a crystal that really has none."], "caution": "The crystal's structure or ground state is in some doubt; see the notes after the results.", "structure": {"cell": {"a": 8.437, "b": 10.201, "c": 5.018}, "sites": [["Ca", "4c", 0, 0.1078, 0.25], ["Ca", "8g", 0.2157, 0.3828, 0.25], ["Cr", "4c", 0, 0.6951, 0.25], ["N", "4c", 0, 0.8751, 0.25], ["N", "8g", 0.1914, 0.628, 0.25]], "relaxed_in": "r²SCAN", "starting_structure": "a measured one from the Crystallography Open Database"}, "values": {"gap_slope_with_pressure_meV_per_GPa": -17.3, "gap_slope_with_log_volume_eV": 1.61, "least_direct_gap_slope_with_log_volume_eV": 1.61, "log_moment_slope_with_log_volume": 0.83, "hydrostatic_bulk_modulus_GPa": 93.4}, "ground_state": {"method": "r²SCAN", "program": "dft", "energy_above_hull_meV_per_atom": 0, "band_gap_eV": 0.45, "magnetic_order": "antiferromagnetic"}, "notes_on_the_results": {"notes": ["With 2% less and more volume (steps of 0.02 in ln V), and the shape and atoms relaxed, in the same magnetic order, the pressure changes by +1.95 and −1.79 GPa, which is a bulk modulus of 93.4 GPa. Each 1% of volume changes a by 0.33%, b by 0.35% and c by 0.32%.", "The r²SCAN gap changes by −33 meV when squeezed and by +32 meV when stretched, so dE/d ln V is 1.61 eV and dE/dP is −17.3 meV per GPa.", "The gap stays direct, so the least direct gap has nearly the same slope.", "The integral of the spin density's size, which is 0.18 μB per atom, changes by −1.66% when squeezed and by +1.67% when stretched, so d ln m/d ln V is 0.83.", "The remaining notes are on the crystal's structure and ground state.", "An estimate puts this formula's other structure higher. It rests on a stored DFT result in the DFT code's r²SCAN+rVV10, shifted by a fit to the scale of the DFT code's r²SCAN. Only the shift depends on a structure that a learned potential relaxed.", "Without a U, the gap in r²SCAN of a compound with moments on an open d shell can be several times too narrow."]}, "run_times": {"this_property": ["r²SCAN relaxation in a fixed cell, 6 runs (14 atoms, 192 k-points, spin-polarised): from 19 s (2 steps) to 74 s (5 steps) on 16 vCPUs, summing to 3.9 min.", "r²SCAN single point with band energies, 3 runs (14 atoms, 192 k-points, bands at 46 k-points, spin-polarised): 22 to 25 s each on 16 vCPUs (AMD EPYC), summing to 69 s.", "Together these used 80 vCPU-minutes."]}}